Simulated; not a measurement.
{"subject": "Diffusion of one Ge adatom on fcc Co(100)", "series": ["Adatoms on fcc Co(100), in which the adatom changes", "Ge adatoms on metals' fcc (100) faces, in which the substrate's metal changes"], "substrate": "The cell has Co₈₀ and one adatom, in 10.06 × 10.06 Å at 90°, and is 22.8 Å high. It was cut from the fcc crystal (a = 3.557 Å in RPBE), with close-packed rows along x, and its lowest 32 atoms are held. In RPBE the slab's moments of over 0.3 μB are all parallel. The clean slab was relaxed in each semilocal method, also from one random shake, which found nothing lower by over 0.02 eV. No other reconstruction was tried, whatever the real face does.", "method": {"RPBE": "Plane-wave PAW in the DFT code, with a cutoff of 420 eV (the middle of a smooth one), 3 × 3 k-points centred on Γ, Gaussian smearing of 0.15 eV extrapolated to zero, and a dipole correction. Spin is collinear, with a free moment. Each site and saddle is converged to 0.03 eV/Å on DFT's own forces, and each saddle's DFT curvature along its path is negative or nearly zero, unless a doubt says otherwise. Forces had an SCF tolerance of 1e-6 eV an atom, which is looser than the default. Each energy had the default, and the program's search for lower electronic states. In a magnetic slab that search keeps the order of the slab's moments.", "r²SCAN+rVV10": "Converged in the same way at its own lattice constant (-1.5%), with a cutoff of 510 eV. Its points began at RPBE's, and it had no search of its own for other sites or paths.", "search": "The learned potential PET-OMat-S v1.0.0, corrected to this case's 20 RPBE points, proposed the structures. From 5 unlike places it found 1 site and traced 1 path between sites, and 2 exchanges with one surface atom, of which DFT followed the lowest if it came within about 0.6 eV of the hops. Every energy here is DFT's, but which sites a saddle joins, and the stability of each point in other directions, rest on that corrected potential.", "left_out": "The energies have no zero-point or thermal part, and no spin–orbit coupling. The cell is neutral, and the surface has no defects but those named."}, "known_errors": ["Against 87 measured barriers on flat faces, mostly of metals, r²SCAN+rVV10's median error is 26% (0.08 eV), more often too high than too low, which misses our mark of 20%. Between cases that share an adatom or a substrate and differ by over 0.1 eV, it has the right order in 169 of 186 pairs, with a mean error of 47% of the mean difference. The measurements have errors too, and those of different laboratories sometimes differ severalfold. On the 67 that all three have, the median errors are 25% in r²SCAN+rVV10, 26% in PBEsol and 19% in RPBE.", "Against 26 measured adsorption energies of metal atoms, nearly all on metals, r²SCAN+rVV10's median error is 26% (0.53 eV; always guessing the measured median gives 15%), and it binds too strongly in 21. That misses our mark of 10%.", "A harder search from other starts, begun on another potential, was made for 24 random cases of this sort. It changed none of 31 barriers by over 0.03 eV, and 2 more had a value in only one of the searches. Rearranged structures are only met by chance, and it met one over 0.1 eV below the usual search's lowest in 1 of those cases. In one its lowest site was 1.6 eV (20%) higher.", "In 15 random cases on flat metals, two more layers with a finer k-mesh and more vacuum changed barriers by a mean of 0.01 eV (2% of their mean size) and at most 0.03 eV, and adsorption energies by a mean of 0.04 eV (1% or less of their mean size) and at most 0.14 eV. In 1 case the larger cell gave no barrier. In one more the two cells' lowest sites were unlike structures, 2.8 eV apart.", "In 11 random cases on flat metals, a wider cell changed barriers by a mean of 0.01 eV (3% of their mean size) and at most 0.07 eV, and adsorption energies by a mean of 0.04 eV (1% of their mean size) and at most 0.11 eV. In one more the two cells' lowest sites were unlike structures, 1.1 eV apart."], "meanings": "An adsorption energy is from the clean slab and the free atom, and is negative where the atom binds. A barrier for hopping is the highest saddle on the lowest route that was found from the adatom's lowest site to a copy of it, less that site's energy. A structure counts as rearranged, and not as a site, if an atom of the slab has left its place, or if the adatom lies over 2 Å below where it would touch the slab from above (by covalent radii). In an exchange the adatom takes a surface atom's place, and that atom becomes the adatom. Its barrier also counts from the lowest site.", "energies_eV": {"barrier for hopping, in the easiest direction": {"RPBE": 0.53, "r²SCAN+rVV10": 0.615}, "barrier for exchange with a surface atom": {"RPBE": 1.109, "r²SCAN+rVV10": 1.413}, "adsorption energy": {"RPBE": -4.211, "r²SCAN+rVV10": -4.778}}, "rates_per_second": {"about": "At 25, 100, 250 and 400 °C, for crossing one copy of that saddle from the site that its barrier counts from, by transition-state theory with no tunnelling or recrossing. Every method takes RPBE's prefactors, which treat the adatom alone, on a held slab, as a quantum harmonic oscillator. The prefactors haven't been checked against measurements, and an error of 0.1 eV in a barrier changes a rate 49-fold at 25 °C and 5.6-fold at 400 °C.", "hopping, in the easiest direction": {"prefactor": "3.4e12, 3.4e12, 3.4e12, 3.4e12 (from vibrations of 3.4, 3.4 and 5.0 THz at the site, and 2.9 and 5.7 THz across the saddle)", "RPBE": "3.7e3, 2.4e5, 2.7e7, 3.6e8", "r²SCAN+rVV10": "1.4e2, 1.7e4, 4.0e6, 8.4e7"}, "exchange with a surface atom": {"prefactor": "3.4e12, 3.4e12, 3.4e12, 3.4e12 (assumed to be that for hopping in the easiest direction, so these rates may be tenfold off or more)", "RPBE": "6.1e-7, 3.6e-3, 7.0e1, 1.7e4", "r²SCAN+rVV10": "4.4e-12, 2.8e-7, 8.3e-2, 8.9e1"}}, "routes_in_RPBE": {"barrier for hopping, in the easiest direction": "Routes of this height span the whole plane. On the corrected potential one of them has 1 move, of 2.5 Å, and advances by (-2.5, 0.0) Å.", "barrier for exchange with a surface atom": "On the corrected potential the Co atom that is pushed out ends 3.7 Å from where the adatom was."}, "sites_and_saddles_in_RPBE": {"lowest site": {"place": "a fourfold hollow", "nearest_neighbours_A": "4 Co at 2.44", "height_over_the_clean_slab's_outermost_atom_A": 1.66, "most_displaced_atom_of_the_slab": "Co, by 0.04 Å", "adatom's_Bader_charge_e": -0.02, "adatom's_Hirshfeld_moment_muB_along_the_top_layer's": -0.15, "change_in_the_work_function_eV": 0.08, "atoms_around_the_adatom_A": "Ge 0.00 0.00 0.00; Co -1.28 1.28 -1.63; Co -1.28 -1.28 -1.63; Co 1.28 1.28 -1.63; Co 1.28 -1.28 -1.63; Co 0.00 0.00 -3.36; Co -2.51 0.00 -3.35; Co 0.00 2.51 -3.35; Co 0.00 -2.51 -3.35; Co 2.51 0.00 -3.35"}, "saddle of the hop": {"energy_over_the_lowest_site_eV": 0.53, "place": "a bridge", "nearest_neighbours_A": "2 Co at 2.32", "height_over_the_clean_slab's_outermost_atom_A": 1.92, "most_displaced_atom_of_the_slab": "Co, by 0.03 Å", "adatom's_Bader_charge_e": 0.11, "adatom's_Hirshfeld_moment_muB_along_the_top_layer's": -0.25, "change_in_the_work_function_eV": 0.03, "adatom's_rough_share_of_the_motion_along_the_path": 0.96, "atoms_around_the_adatom_A": "Ge 0.00 0.00 0.00; Co -1.28 0.00 -1.94; Co 1.28 0.00 -1.94; Co -1.26 2.49 -1.90; Co 1.26 2.49 -1.90; Co -1.26 -2.49 -1.90; Co 1.26 -2.49 -1.90; Co 0.00 1.26 -3.65; Co 0.00 -1.26 -3.65"}, "saddle of the exchange": {"energy_over_the_lowest_site_eV": 1.109, "nearest_neighbours_A": "2 Co at 2.35, 1 Co at 2.38, 1 Co at 2.55, 1 Co at 2.81", "height_over_the_clean_slab's_outermost_atom_A": 1.1, "most_displaced_atom_of_the_slab": "Co, by 1.61 Å, with its neighbours 2 Co at 2.26, 1 Ge at 2.38, 1 Co at 2.47, 1 Co at 2.67 Å", "adatom's_Bader_charge_e": -0.07, "adatom's_Hirshfeld_moment_muB_along_the_top_layer's": -0.1, "change_in_the_work_function_eV": 0.06, "adatom's_rough_share_of_the_motion_along_the_path": 0.36, "atoms_around_the_adatom_A": "Ge 0.00 0.00 0.00; Co 1.85 -0.95 -1.08; Co -0.95 1.85 -1.08; Co -1.68 -1.68 -0.07; Co 1.64 1.64 -1.07; Co 0.40 0.40 -2.75; Co 0.51 -2.09 -2.82; Co -2.09 0.52 -2.82; Co -3.40 -0.65 -1.10; Co -0.65 -3.40 -1.10; Co -1.98 -1.97 -2.71; Co 1.77 -3.39 -1.13; Co -3.39 1.77 -1.13; Co 2.93 0.42 -2.80; Co 0.42 2.93 -2.80"}, "end of the exchange": {"nearest_neighbours_A": "1 Co at 2.39, 2 Co at 2.50, 1 Co at 2.58, 1 Co at 2.62, 1 Co at 2.63, 2 Co at 2.65, 1 Co at 2.72", "height_over_the_clean_slab's_outermost_atom_A": 0.22, "most_displaced_atom_of_the_slab": "Co, by 2.43 Å, with its neighbours 1 Co at 2.30, 2 Co at 2.33, 1 Ge at 2.39 Å", "place": "in the place of the atom that it pushed out", "adatom's_Bader_charge_e": -0.06, "adatom's_Hirshfeld_moment_muB_along_the_top_layer's": -0.05, "change_in_the_work_function_eV": -0.17, "atoms_around_the_adatom_A": "Ge 0.00 0.00 0.00; Co -1.42 -1.43 1.29; Co 2.49 -0.07 -0.22; Co -0.07 2.49 -0.22; Co 1.20 1.20 -1.95; Co -1.33 1.17 -1.93; Co 1.17 -1.34 -1.93; Co -0.06 -2.64 -0.17; Co -2.64 -0.06 -0.17; Co -1.35 -1.35 -1.93; Co 2.46 2.45 -0.23; Co -2.59 2.42 -0.24; Co 2.42 -2.60 -0.23; Co -0.08 -0.08 -3.72; Co -2.66 -2.66 -0.20"}}, "clean_surface": {"work_function_eV": {"RPBE": 4.36, "r²SCAN+rVV10": 4.43}, "top_layer's_d_band_centre_from_the_Fermi_level_eV": {"RPBE": {"Co": -1.45}}, "largest_Hirshfeld_moment_of_an_atom_muB": {"RPBE": 1.9, "r²SCAN+rVV10": 1.97}}, "free_atom": {"moment_muB": {"RPBE": 2.0, "r²SCAN+rVV10": 2.0}}, "run_times": ["r²SCAN+rVV10 relaxation of a bulk metal in the DFT code (1 atoms): 13 s on 8 vCPUs (AMD EPYC).", "r²SCAN+rVV10 relaxation of a clean slab (80 atoms): 447 s on 16 vCPUs (AMD EPYC).", "RPBE relaxation of a bulk metal in the DFT code (1 atoms): 6 s on 8 vCPUs (AMD EPYC).", "RPBE relaxation of a clean slab, 2 runs (80 atoms): 51 to 376 s each on 16 vCPUs (AMD EPYC, Intel Xeon).", "search for sites and paths on the learned potential PET-OMat-S v1.0.0 (81 atoms): 185 s on 8 vCPUs (AMD EPYC).", "RPBE single points that steer the search in the DFT code, 6 runs (81 atoms): 13 to 17 s each on one H100.", "search for sites and paths on the learned potential PET-OMat-S v1.0.0, corrected to the DFT points so far, 3 runs (81 atoms): 127 to 234 s each on 8 vCPUs (AMD EPYC, Intel Xeon).", "RPBE points that settle a minimum, and its search for lower states, in the DFT code, 2 runs (81 atoms): 46 to 52 s each on one H100.", "RPBE points that settle a saddle, and its search for lower states, in the DFT code, 2 runs (81 atoms): 42 to 46 s each on one H100.", "RPBE single point of a clean slab, with the search for lower states, in the DFT code (80 atoms): 361 s on 16 vCPUs (AMD EPYC).", "RPBE states of a free atom in the DFT code (1 atoms): 73 s on 8 vCPUs (AMD EPYC 9755).", "RPBE single points for the adatom's vibrations in the DFT code, 2 runs (81 atoms): 36 to 38 s each on one H100.", "r²SCAN+rVV10 single point of a clean slab, with the search for lower states, in the DFT code (80 atoms): 563 s on 16 vCPUs (Intel Xeon).", "r²SCAN+rVV10 states of a free atom in the DFT code (1 atoms): 141 s on 8 vCPUs (AMD EPYC).", "r²SCAN+rVV10 points that settle a minimum, and its search for lower states, in the DFT code (81 atoms): 41 s on one H100.", "r²SCAN+rVV10 points that settle a saddle, and its search for lower states, in the DFT code, 2 runs (81 atoms): 61 to 62 s each on one H100."]}